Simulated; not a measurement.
{"formula": "NaAcNbN3", "space_group": "C2/c", "property": "refractive index and optical absorption", "method": {"name": "r²SCAN by independent particles, moved to HSE06's gap, without excitons, local fields, phonons or spin–orbit coupling", "program": "dft", "known_error": "In our tests on 54 crystals with direct gaps over 1.2 eV, it missed the refractive index measured below the gap by 3% on average, while Abbe numbers were about a quarter too high, and absorption near the edge was often only half the measured."}, "notes": ["The onsets share the error of HSE06's gap. In our tests on 150 semiconductors to which it gave 1 to 4 eV, HSE06 missed the measured gap by 0.3 eV on average, and was up to about 1 eV too narrow in ionic ones.", "Coordinates of k are in the reciprocal axes of the conventional cell.", "The remaining notes are on the crystal's structure and ground state.", "The gap in r²SCAN is typically 20 to 30% too narrow, by our tests."], "caution": "Some of these results are doubtful; see the notes after them.", "structure": {"cell": {"a": 5.778, "b": 11.418, "c": 5.626, "beta": 102.73}, "sites": [["Na", "4e", 0, 0.0663, 0.25], ["Ac", "4e", 0, 0.7556, 0.25], ["Nb", "4e", 0, 0.4511, 0.25], ["N", "4e", 0, 0.2763, 0.25], ["N", "8f", 0.209, 0.4435, 0.9819]], "relaxed_in": "r²SCAN", "starting_structure": "a calculated one from the Alexandria database"}, "values": {"refractive_index_at_long_wavelengths": 2.67, "electronic_permittivity": 7.15, "refractive_index_at_589_nm": 2.99, "refractive_index_at_589_nm_by_polarisation": {"nearly perpendicular to the bc plane": 2.71, "along b": 3.04, "at 7° from c": 3.19}, "birefringence_at_long_wavelengths": 0.298, "birefringence_at_589_nm": 0.48, "abbe_number": null, "onset_of_direct_absorption_at_1_per_μm_eV": 2.29, "onset_above_band_gap_eV": 0.59, "onset_of_direct_absorption_at_10_per_μm_eV": 2.74, "direct_absorption_at_589_nm_per_μm": 0.14, "efficiency_of_an_ideal_solar_cell_0.5_μm_thick_by_direct_absorption_percent": 12.9}, "ground_state": {"method": "r²SCAN", "program": "dft", "energy_above_hull_meV_per_atom": 7, "magnetic_order": "none"}, "notes_on_the_results": {"notes": ["Every transition is moved up by 0.53 eV, which makes the least direct gap 1.87 eV, as in HSE06. The band gap in HSE06 is 1.70 eV, and without phonons nothing is absorbed between the two.", "The transition across r²SCAN's least direct gap, at the zone-boundary point k = (0, 1, 0), is forbidden or nearly so: its Kane energy 2|p|²/m is under 0.01 eV. The first transition at that point whose mean Kane energy is 1 eV or more lies 2.01 eV higher.", "Direct absorption that is under 1 per μm, but can still matter in a thick piece, begins at the least direct gap of 1.87 eV.", "Some polarisation reaches 1 per μm at 2.21 eV, and at 2.49 eV all of them do, a spread of 0.28 eV. The first polarisation lies at 32° from c and the last at 46° from a, 89° apart.", "Up to 9 eV, the mean ε₂, smoothed by 0.1 eV, has peaks of 6.8 at 3.6 eV and 8.3 at 7.5 eV.", "Light of 589 nm lies above the direct gap, so the index there is the real part of a complex one, which we haven't tested and which can change fast with the wavelength. The mean index rises by 0.3373 from 656 to 486 nm, for an Abbe number of 5.9, which doesn't count, since the crystal absorbs at or near those wavelengths.", "Sunlight (AM1.5G) offers 22.4 mA/cm² above the band gap of 1.70 eV, of which a film 500 nm thick on a mirror, with no reflection at its front, absorbs 10.2 by direct transitions. With only the radiative loss of a perfect absorber with that gap, a film's efficiency would be 12.9%."]}, "run_times": {"this_property": ["HSE06 single point with band energies (12 atoms, 90 k-points, bands at 5 k-points): 76 s on 16 vCPUs (Intel Xeon).", "r²SCAN single point with independent-particle optics, 2 runs (12 atoms, 96 k-points): 48 s (1 k-point for the optics, 51 empty bands) and 17 min (73 empty bands, k·p interpolation between the k-points) on 4 vCPUs (Intel Xeon).", "Together these used 92 vCPU-minutes."]}}